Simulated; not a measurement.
{"formula": "SrMgAu2", "space_group": "R-3m", "property": "optical response and colour of a metal", "method": {"name": "r²SCAN", "program": "dft", "known_error": "In our tests on 21 metals, its reflectance near 633 nm missed the measured one by 4 percentage points in the median, but by 19 to 28 in copper, TiN and AuAl₂, and in an earlier test by 38 in VN."}, "notes": ["The spectrum is that of independent particles, without local fields or spin–orbit coupling. The free electrons' damping isn't calculated, but taken as 0.1 eV. The transitions between bands are smeared by 0.1 eV, and their lifetimes, which would smooth peaks and dips, are left out.", "A reflectance is a flat surface's at normal incidence, and the colour is that of its mirror reflection in daylight. They and ε are means over polarisations. The film is free-standing and has that mean ε, and the sunlight is AM1.5G. The sphere is far smaller than the wavelength, and a value for a range is a mean over photon energy.", "r²SCAN puts the filled d bands of Au too high, so any transitions from them begin too low, in a true metal by some tenths of an eV.", "The lowest plasmon is taken as the first energy at which ε₁ rises through zero with an ε₂ under 2, or under 5 if that zero is sharp. The strongest peak of energy loss can lie far higher."], "caution": "The crystal's structure or ground state is in some doubt; see the notes after the results.", "values": {"unscreened_plasma_energy_of_free_electrons_eV": 5.59, "least_unscreened_plasma_energy_over_polarisations_eV": 3.91, "polarisation_of_plasmon_and_onset": "across c", "lowest_plasmon_eV": 7.5, "interband_onset_eV": null, "reflectance_percent": {"450 nm": 58, "550 nm": 57, "633 nm": 67, "650 nm": 68}, "permittivity_at_633_nm": {"ε1": -9.1, "ε2": 9.4}, "interband_ε2": {"0.5 eV": 48, "0.75 eV": 32, "1 eV": 17, "1.25 eV": 15, "1.5 eV": 12, "2 eV": 8.3, "3 eV": 3.7, "5 eV": 4.1}, "plasmonic_quality_−ε1/ε2_at_633_nm": 0.96, "colour_CIELAB": {"L*": 81, "a*": 4, "b*": 1, "C*": 5}, "sunlight_absorbed_by_an_opaque_piece_percent": 34, "daylight_through_a_10_nm_film_percent": 42, "width_of_hyperbolic_range_eV": 0.0, "absorption_of_a_small_sphere_in_water_um2_per_um3": {"400 to 700 nm": 32, "700 to 1350 nm": 5.9}, "mean_interband_ε2_from_800_to_2500_nm": 23}, "structure": {"cell": {"a": 4.666, "c": 15.771}, "sites": [["Sr", "3a", 0, 0, 0], ["Mg", "3b", 0, 0, 0.5], ["Au", "6c", 0, 0, 0.2058]], "relaxed_in": "r²SCAN", "starting_structure": "a calculated one from the Alexandria database"}, "ground_state": {"method": "r²SCAN", "program": "dft", "energy_above_hull_meV_per_atom": 17, "magnetic_order": "none"}, "notes_on_the_results": {"notes": ["The free electrons' plasma energy is 5.59 eV (6.3 across c and 3.9 along c). The plasmon is given for light polarised across c, where the crystal conducts best. That polarisation's ε₁ first rises through zero at 3.89 eV, but with an ε₂ of 3.5 that is too damped to count as a plasmon. With such a loss a zero counts only if its width is under a fifth of its energy, and this one's width is 1.55 eV. The lowest zero that is sharp, or has little loss, is the plasmon at 7.50 eV. By axis, the lowest plasmons are: 7.50 eV (a zero at 3.89 eV is too damped) across c and none under 8 eV (a zero at 1.30 eV is too damped) along c.", "Up to 8 eV, the mean ε₂ of the transitions between bands has local peaks of 49 at 0.5 eV and 5.3 at 4.2 eV. For light polarised across c, the ε₂ of the transitions between bands is already over 1 at 0.3 eV, the lowest energy that is looked at, so no onset is given. A clear window, in which it stays under 1 just above the plasmon, is looked for only where the plasmon lies under 5 eV.", "At 633 nm, by axis, ε is −12 + 8.2i across c and −4.1 + 12i along c. Depending on the polarisation, it reflects 74% across c and 53% along c, a contrast of 21 points.", "Between 0.5 and 5 eV, a small sphere of it in water absorbs with its most prominent peak at 3.20 eV, where its cross-section for each volume is 80 μm² per μm³ and ε is −3.4 + 3.2i for the polarisation that absorbs most. The sphere's plasmon needs ε₁ near −3.5 and a small ε₂.", "From 4.62 eV to 5.50 eV, ε₁ is negative for one polarisation and positive for another, and that is the widest of several such stretches. But to count as hyperbolic it has to be larger in size than ε₂ in both, and no such range is 0.05 eV wide. Within that stretch it comes nearest at 4.78 eV, where ε is −0.91 + 3.5i across c and 0.94 + 3.4i along c.", "The remaining notes are on the crystal's structure and ground state.", "The crystal lies 17 meV per atom above another structure of this formula, one built by analogy with a form of SrAu₂Cd, in space group Pnma."]}, "run_times": {"this_property": ["r²SCAN single point with independent-particle optics (4 atoms, 675 k-points, 64 bands, k·p interpolation between the k-points): 34 s on 4 vCPUs (AMD EPYC)."]}}